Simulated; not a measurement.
{"title": "A matched pair for the selective deposition of Ru: Ru(C₆H₆)(chd), with no inhibitor, on TiSi₂(001) and on SiO₂", "precursor": "Ru(C₆H₆)(chd) [(benzene)(1,3-cyclohexadiene)ruthenium]", "co-reactant": "H₂ [hydrogen]", "series": ["Selective deposition: Ru(C₆H₆)(chd) [(benzene)(1,3-cyclohexadiene)ruthenium], with no inhibitor, on two surfaces. The first is each member in turn, and the second is amorphous SiO₂ with 4.1 OH per nm²", "Selective deposition: each precursor, with no inhibitor, on two surfaces. The first is bare C54-TiSi₂(001), and the second is amorphous SiO₂ with 4.1 OH per nm²"], "method": "Plane-wave PAW DFT, on periodic slabs. Learned potentials quenched any glass and proposed the poses and paths, and r²SCAN+rVV10 refined the lowest, so it gives the structures, bond lengths and charges. The other functionals' energies are single points on those structures, with hybrids only where the slab has a gap. A lower pose or path may exist, and only a few sorts of first reaction were searched.", "known_errors": "Such calculations failed our test of whether they predict a measured selectivity. A kinetic rule, which we fixed beforehand, turned their energies into a call of growth on one surface, on the other, or with no selectivity. It was right for 22 of 50 published cases (44%), where always saying “no selectivity” is right for 25. Of the 25 selective cases it got 6 and had 3 backwards, and it called 9 of the other 25 selective. Where all the functionals agreed it was right for 19 of 38. On 24 further cases it got 11, as does that same guess. This tests the slabs, the energies and that rule together, and says nothing of any one energy's accuracy. The simpler comparisons of rates that are given here weren't tested themselves, and neither they nor the methods' agreement should be read as a forecast of whether or where a film grows. Each surface is one small, ideal patch, which is taken to stay as it is. A rate is that of the most reactive site that was found, however scarce, so a face with few such sites can seem as reactive as one with many. Steps, grain boundaries, dirt, later reactions, the precursor's decomposition in the gas and the growth of nuclei are left out, so a ratio of first steps' rates isn't a film's selectivity. This method's transition states missed our check against measurements: r²SCAN+rVV10 put 18 of 19, mostly of small molecules on silicon and metals, lower against the gas than experiments do, and was off by 0.38 eV on average (76% of their mean size, or 3.7 decades in a rate at 250 °C), and rev-vdW-DF2 by 0.30 eV (59%). A second check judged r²SCAN+rVV10's mean errors by pass marks that we fixed beforehand. Its measurements are mostly of small molecules, and its desorptions mostly of weakly bound ones, near 200 K. The 55 free-energy barriers to desorption from metals were 22% off, mostly too high, which passes, but is no better than guessing one value for all (rev-vdW-DF2 was 30% off, mostly too low, and misses). Without Au and Ag r²SCAN+rVV10's error is 32%, which would miss. The 31 on bare oxides and graphite were 18% off, which passes (rev-vdW-DF2 was 29% off, and misses). The 20 prefactors of desorption were 1.5 decades off, mostly too high, which only just passes, but is no better than guessing one value for all. The 16 free-energy barriers to a first reaction on metals were 26% off, mostly too low, which misses (rev-vdW-DF2 was 26% off, mostly too low, and misses). The 14 free-energy barriers to a layer's decomposition on metals were 51% off, mostly too high, which misses, and is no better than guessing one value for all (rev-vdW-DF2 was 50% off, and misses). The worst was four times too high, in a perfect layer that left its fragments no free site, and 3 more layers gave no value. The 10 chances that a precursor reacts at a collision were 4.2 decades off, too high in 8, which misses, and is no better than guessing one value for all (rev-vdW-DF2 was 4.0 decades off, too high in 8, and misses). About half of those references are our estimates from the dose that saturates a face, whereas the calculation is for its best site. The 12 chances that H₂ or CH₄ reacts at a collision with a metal were 1.6 decades off, too high in 12, which passes (rev-vdW-DF2 was 1.0 decades off, too high in 10, and passes). The 43 full layers' densities were 27% off, which misses. On metals the outcome was right for 42 of 43 molecules that react on heating, and 18 of 27 that leave whole, which misses. Another 5 of its slowest cases hadn't ended. No rate was checked for a precursor of Mo, Ru or Hf, on a native oxide, or for any precursor on a layer. The TiSi₂(001) slab isn't in its lowest form. The values here count from the slab as it was prepared, unless they say otherwise. We didn't test whether a state has taken a lower form. The SiO₂ slab isn't in its lowest form. The values here count from the slab as it was prepared, unless they say otherwise.", "definitions": "Energies are electronic ones, in eV, with no zero-point term. A binding energy, a top and a reaction energy count from the surface and the molecule apart, and are negative where they lie lower. A reaction's top is its highest saddle, or what stands in for one, and its products may lie higher still. Its barrier is that top above the whole molecule's bound state, as it's given. No barrier was searched between that state and the gas or a path's start, so the desorption barrier is taken as the binding's size. A reaction's values are those of the site where its path was followed, and its product may lie lower at another. A table of the fastest reaction's rates takes each method's own fastest at each temperature. A star marks what is bound to the surface, and ·H a molecule or ligand that has taken up a hydrogen.", "rates": {"about": "Rates are by transition-state theory, from each named method's energies on r²SCAN+rVV10's structures, with a value for each temperature. The spread is the range of the methods' logarithms. rev-vdW-DF2 and optB88-vdW are close kin, so their agreement shows little. Gases are ideal, with their translation, rigid rotation, symmetry number and spin. Calculated vibrations are r²SCAN+rVV10's harmonic ones, of the whole molecule and of the surface's light atoms that it engages. A small imaginary one counts as real, and any under 50 cm⁻¹ is raised to that. Estimated vibrations come from a rule of ours, which turns a gas's rigid motions into soft vibrations and is fitted to calculated ones, so their prefactors are only typical ones. On 919 calculated states, most of them outside that fit, it misses the free energy's thermal part by 12% on average (about 13-fold in a rate at 280 °C), and by far more with bulky ligands, so it's shifted to match a like calculated state where there is one. Where H₂ meets a precursor's fragment, the estimate for a top or an added product is instead the median of the like calculated ones, which misses those by 7% on average. Every site is taken to cover 0.2 nm², to match the calculated one, to ignore its neighbours and to trap each molecule that strikes it while it's empty. Desorption follows from that by detailed balance. “At once” marks a constant over kT/h, about 10¹³ s⁻¹, where this theory fails and no spread is given. A reaction's rate is how fast an unreacted site is converted for good, if that were its only reaction. A product can fall back until its by-product leaves, or until a further step uses it up, which is assumed to take a second. Only the time that a site spends unreacted is counted, so a rate can exceed that step's. An H atom that splits off an arriving molecule on a metal is assumed not to return. The rate includes the wait for a molecule, so it can't exceed the collisions, and methods that all reach that limit may still differ on the barrier. Tunnelling, other conformers and a weakly bound molecule's free gliding are left out, so the spread isn't the whole error. These are single steps on an ideal face, and not rates of growth.", "celsius": [150, 250, 350], "pressures_Pa": {"precursor": 10, "co-reactant": 100}}, "surfaces": {"TiSi₂(001)": {"is": "bare C54-TiSi₂(001)", "note": "This four-layer slab takes a slight (2×1) distortion, which is calculated and not a measured one.", "work_function_eV": {"r²SCAN+rVV10": 3.84}}, "SiO₂": {"is": "amorphous SiO₂ with 4.1 OH per nm²", "note": "This is one patch of 1.5 nm² of one glass, whose sites differ from each other and from other patches'. It has strained small rings, and hollows about 5 Å deep.", "slab's_band_edges_from_the_vacuum_eV": {"r²SCAN+rVV10": {"highest_filled": -8.15, "lowest_empty": -1.93}, "HSE06-D3(BJ)": {"highest_filled": -9.09, "lowest_empty": -1.75}}}}, "precursor_on_the_clean_surfaces": {"TiSi₂(001)": {"cell": "1.57 nm², 96 atoms before the gas, 3×3 k-points and 510 eV", "doubts": ["Some of these results are doubtful; see the notes after them."], "whole_molecule": {"held_by": "2 bonds between its Ru and the face's Si, 1 bond between its C and the face's Si, 1 bond between its H and the face's Ti and 2 bonds between its C and the face's Ti", "shortest_distances_Å": {"its Ru to the face's Si": 2.24, "its C to the face's Si": 1.95, "its H to the face's Ti": 1.94}, "its_most_stretched_bond": "Ru–C, by 90%", "bader_charge_of_the_bound_molecule_e": -2.4, "binding_energy_eV": {"r²SCAN+rVV10": -3.19, "rev-vdW-DF2": -2.97, "optB88-vdW": -3.09, "spread": "0.22 eV (7%)"}, "vibrations": "calculated", "desorption": {"log10_prefactor_per_second_at_250_C": 19.1, "log10_rate_constant_per_second": {"r²SCAN+rVV10": [-18.6, -11.4, -6.5], "rev-vdW-DF2": [-16.0, -9.3, -4.8], "optB88-vdW": [-17.5, -10.5, -5.8], "spread": [2.6, 2.1, 1.7]}}}, "fastest_reaction_by_r²SCAN+rVV10_at_250_C": {"equation": "Ru(C₆H₆)(chd) → C₁₂H₁₃Ru* + H*, by C–H scission", "doubts": ["Some of these results are doubtful; see the notes after them."], "sort": "scission of one of its C–H bonds", "lengths_at_its_top_Å": {"C–H, parting": 1.69}, "bader_charge_of_the_gas's_atoms_at_its_end_e": -1.77, "barrier_eV": {"optB88-vdW": 0.61}, "reaction_energy_eV": {"r²SCAN+rVV10": -3.48, "rev-vdW-DF2": -3.28, "optB88-vdW": -3.42, "spread": "0.20 eV (6%)"}, "vibrations": "calculated", "log10_prefactor_per_second_at_250_C": 14.1, "notes_on_the_results": {"doubts": ["Its reaction energy is that of a lower form of the product, to which no way was calculated."]}}, "other_reactions": [{"equation": "Ru(C₆H₆)(chd) → Ru(C₆H₆)* + chd*", "doubts": ["Some of these results are doubtful; see the notes after them."], "r²SCAN+rVV10": {"reaction_energy_eV": -4.4}, "notes_on_the_results": {"doubts": ["Its top is a constrained structure, and no saddle."]}}], "notes_on_the_results": {"doubts": ["The bound molecule has a bond far longer than in the gas (Ru–C, by 90%), so it's only loosely called whole. Its binding, and the barriers that count from it, are those of a molecule that has already opened or partly come apart."]}}, "SiO₂": {"cell": "1.45 nm², 101 atoms before the gas, 1×1 k-points and 540 eV", "whole_molecule": {"held_by": "no bond or hydrogen bond, going by distances", "shortest_distances_Å": {"its C to the face's H": 2.11}, "bader_charge_of_the_bound_molecule_e": 0.08, "binding_energy_eV": {"r²SCAN+rVV10": -1.08, "rev-vdW-DF2": -0.96, "optB88-vdW": -1.28, "HSE06-D3(BJ)": -1.19, "ωB97M-V": -1.16, "spread": "0.32 eV (30%)"}, "vibrations": "calculated", "desorption": {"log10_prefactor_per_second_at_250_C": 17.9, "log10_rate_constant_per_second": {"r²SCAN+rVV10": [6.6, 8.8, 10.2], "rev-vdW-DF2": [8.0, 9.9, 11.2], "optB88-vdW": [6.8, 8.6], "HSE06-D3(BJ)": [5.3, 7.7, 9.3], "ωB97M-V": [5.6, 8.0, 9.6]}}}, "fastest_reaction_by_r²SCAN+rVV10_at_250_C": {"equation": "O–H* + Ru(C₆H₆)(chd) → O–Ru(C₆H₆)(chd·H)*", "doubts": ["Its top is the highest structure on the lowest way through all that DFT's search calculated, and may be no true saddle.", "Some of these results are doubtful; see the notes after them."], "sort": "addition of the face's O–H to its chd ligand and its Ru", "lengths_at_its_top_Å": {"O–H, parting": 1.34, "H–C, forming": 1.45, "Ru–O, forming": 3.23}, "bader_charge_of_the_gas's_atoms_at_its_end_e": 0.79, "barrier_eV": {"r²SCAN+rVV10": 0.31, "rev-vdW-DF2": 0.26, "optB88-vdW": 0.26, "HSE06-D3(BJ)": 0.36, "ωB97M-V": 0.37, "spread": "0.11 eV (35%)"}, "reaction_energy_eV": {"r²SCAN+rVV10": -1.37, "rev-vdW-DF2": -1.22, "optB88-vdW": -1.64, "HSE06-D3(BJ)": -1.33, "ωB97M-V": -1.46, "spread": "0.42 eV (31%)"}, "vibrations": "calculated", "log10_prefactor_per_second_at_250_C": 12.4, "notes_on_the_results": {"doubts": ["An approximate top stands in for its transition state, so its rate is rough. By r²SCAN+rVV10 at 250 °C its product mostly falls back, so its rate rests on the assumed further step, and would be higher if that is quicker."]}}, "other_reactions": [{"equation": "O–H* + Ru(C₆H₆)(chd) → O–Ru(chd)(C₆H₆·H)*", "doubts": ["Some of these results are doubtful; see the notes after them."], "r²SCAN+rVV10": {"reaction_energy_eV": -0.51}, "notes_on_the_results": {"doubts": ["At 250 °C its product mostly falls back.", "Another proposed path, which might be lower, came to nothing in DFT.", "A path with a saddle 0.33 eV lower was passed over, for its poorer product or its other stages.", "Its reaction energy is that of a lower form of the product, to which no way was calculated."]}}, {"equation": "Ru(C₆H₆)(chd) → Ru(C₆H₆)* + chd, with further changes of bonds", "doubts": ["Its rate, and any one energy for its whole equation, let the by-product leave as the product takes its settled form, which has more bonds to the face. No barrier to that was searched for, so the rate is an upper limit."], "r²SCAN+rVV10": {"reaction_energy_with_the_by_product_in_the_gas_eV": 1.05}, "notes_on_the_results": {"doubts": ["Bonds other than its own changed too, and the energies include that."]}}]}}, "co_reactant_on_the_clean_surface": {"TiSi₂(001)": {"cell": "1.57 nm², 96 atoms before the gas, 3×3 k-points and 510 eV", "whole_molecule": {"held_by": "no bond or hydrogen bond, going by distances", "shortest_distances_Å": {"its H to the face's Ti": 2.03}, "its_most_stretched_bond": "H–H, by 6%", "bader_charge_of_the_bound_molecule_e": -0.09, "binding_energy_eV": {"r²SCAN+rVV10": -0.43, "rev-vdW-DF2": -0.39, "optB88-vdW": -0.37, "spread": "0.06 eV (14%)"}, "vibrations": "calculated", "desorption": {"log10_prefactor_per_second_at_250_C": 14.7, "log10_rate_constant_per_second": {"r²SCAN+rVV10": [10.8, 11.5, 12.0], "rev-vdW-DF2": [11.2, 11.9, 12.3], "optB88-vdW": [11.5, 12.1, 12.5], "spread": [0.7, 0.6, 0.5]}}}, "fastest_reaction_by_r²SCAN+rVV10_at_250_C": {"equation": "H₂ → H* + H*", "doubts": ["Some of these results are doubtful; see the notes after them."], "sort": "scission of its H–H bond", "lengths_at_its_top_Å": {"H–H, parting": 1.29}, "bader_charge_of_the_gas's_atoms_at_its_end_e": -1.39, "barrier_eV": {"r²SCAN+rVV10": 0.38, "rev-vdW-DF2": 0.41, "optB88-vdW": 0.44, "spread": "0.06 eV (16%)"}, "top_eV": {"r²SCAN+rVV10": -0.05, "rev-vdW-DF2": 0.02, "optB88-vdW": 0.07, "spread": "0.12 eV"}, "reaction_energy_eV": {"r²SCAN+rVV10": -0.54, "rev-vdW-DF2": -0.45, "optB88-vdW": -0.41, "spread": "0.13 eV (24%)"}, "vibrations": "calculated", "log10_prefactor_per_second_at_250_C": 12.5, "notes_on_the_results": {"doubts": ["By r²SCAN+rVV10 at 250 °C its H could return within a second, so its rate holds only if that H is carried off."]}}, "log10_rate_of_the_fastest_reaction_per_site_per_second": {"r²SCAN+rVV10": [4.7, 4.5, 4.4], "rev-vdW-DF2": [3.8, 3.8, 3.8], "optB88-vdW": [3.2, 3.3, 3.4], "spread": [1.5, 1.2, 1.0]}}}, "comparison": {"about": "These are calculated steps on ideal slabs, and no forecast of whether or where a film grows, even where the methods agree. A rule that we built on such steps called 22 of 50 published cases of selective deposition rightly (44%), where always saying “no selectivity” gets 25. What follows comes from the same states as the rates above. The precursor's uptake is how often an empty site gains it for at least a second. Where the bound molecule stays that long, every collision is assumed to count, less any that a calculated saddle before that state turns back. Otherwise it's the collisions times the chance of its likeliest reaction that leaves its central atom there. It has a range where a product can fall back or carry that atom off, or where the whole molecule, if it ignored its neighbours, would fill most sites but leaves within a second, as the further step that uses that state up takes a second or no time. Where r²SCAN+rVV10 has a by-product leave within that second, its calculated exit is the further step, and gives no range.", "log10_of_the_precursor's_uptake_on_TiSi₂(001)_over_that_on_SiO₂": {"r²SCAN+rVV10": ["0.0 to 4.2", "0.0 to 7.1", "0.1 to 9.0"], "rev-vdW-DF2": ["0.0 to 6.0", "0.0 to 8.6", "0.3 to 10.3"], "optB88-vdW": ["0.0 to 1.1", "0.0 to 4.5", "0.0 to 6.9"], "spread": [4.9, 3.4]}, "at_250_C": "By r²SCAN+rVV10, on TiSi₂(001) the precursor binds by 3.2 eV and stays, and is assumed to be taken up at every collision, which is an upper limit, as any barrier on its way in is left out. On TiSi₂(001) its bound state already has a bond far longer than in the gas, and so is partly reacted. On SiO₂ the precursor is taken up by reacting (O–H* + Ru(C₆H₆)(chd) → O–Ru(C₆H₆)(chd·H)*), at very roughly 10^-3 s⁻¹, or at very roughly 10^4 s⁻¹ if that product, which can fall back, is used up at once. On SiO₂ the top is approximate, so the rate is rough. On SiO₂ that reaction may have an easier way than the one that is given, so the rate may be too low. Its calculated uptake is left undecided between the two by all 3 methods."}, "run_times": {"about": "Measured hours of all the calculations that this pair draws on, most of which other records share. A card is a GPU.", "programs": ["dft", "dft", "PET-MAD-S 1.6.0", "dft-python", "simple-dftd3 1.7"], "r²SCAN+rVV10": {"core_hours": 2211.4, "card_hours": 0.15}, "rev-vdW-DF2": {"core_hours": 53.45}, "optB88-vdW": {"core_hours": 50.43}, "HSE06-D3(BJ)": {"core_hours": 22.27, "card_hours": 0.12}, "ωB97M-V": {"core_hours": 101.59, "card_hours": 0.22}, "searches, and other runs": {"core_hours": 386.08, "card_hours": 0.29}}}